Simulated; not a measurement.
{"formula": "ZnBeTe2", "space_group": "P-4m2", "property": "lattice thermal conductivity", "of": {"temperature_K": 300}, "method": {"name": "the phonons' Boltzmann equation with three-phonon, four-phonon and isotope scattering, and wave-like tunnelling between branches, on forces from r²SCAN+rVV10", "program": "The DFT code, phono3py 4.13 and FourPhonon 1.3, with our own scripts for the force constants", "known_error": "In our test of r²SCAN near 300 K on 44 crystals that are bonded in three dimensions, it lay typically 13% above single crystals' measured values and 50% above polycrystals', and one in ten was off by a factor of 2."}, "notes": ["Zn and Be are ordered here on sites with like surroundings, over which a real sample may mix them at random. The conductivity is the ordered model's. Scattering by disorder is left out, so the disordered alloy's may be several times lower, above all where it mixes unlike masses.", "The conductivity is a mean over directions, for the perfect lattice as it is at 0 K, whether or not that survives to this temperature.", "The force constants were fitted to the forces in 128 randomly displaced supercells, with Born charges found by perturbation theory with r²SCAN.", "The strongest bonds set the cubic forces' share, which says little of a loosely held atom.", "The carriers' medians are weighted by the heat that each mode carries, and that of the free path needn't be the product of the other two. These medians follow whichever modes still carry the heat, so more scattering can raise them.", "Branches are counted from the lowest at each wavevector.", "The phonons' mesh has 3,757 wavevectors, and a listed mode's share of the heat is that of all its equivalent wavevectors together. The modes nearest Γ also stand for the longer waves that the mesh misses, so their shares, and those of the lowest frequencies, depend on the mesh.", "The grains' walls are taken to scatter every phonon. The values by axis within one grain include tunnelling.", "Wavevectors q are in the reciprocal axes of the conventional cell.", "The values leave out spin–orbit coupling.", "The remaining notes are on the crystal's structure and ground state.", "The gap in r²SCAN+rVV10 is typically 20 to 30% too narrow, by our tests.", "With spin–orbit coupling a gap in r²SCAN+rVV10 is usually too narrow, so it needn't be nearer the real one than the gap without."], "values": {"conductivity_W_per_m_K": 21, "conductivity_by_axis_W_per_m_K": {"a": 23, "b": 23, "c": 19}, "isotopically_pure_conductivity_W_per_m_K": 23, "conductivity_in_100_nm_grains_W_per_m_K": 9.3, "conductivity_by_axis_within_one_100_nm_grain_W_per_m_K": {"a": 10, "b": 10, "c": 7.4}, "frequency_below_which_heat_is_carried_in_100_nm_grains_cm-1": {"50%": 70, "90%": 113}, "percent_of_heat_by_the_lowest_three_branches_in_100_nm_grains": 65, "lattice_thermal_diffusivity_mm2_per_s": 14, "isochoric_heat_capacity_MJ_per_m3_K": 1.49, "heat_carriers": {"median_free_path_nm": 120, "median_speed_km_per_s": 2.1, "median_lifetime_ps": 46, "percent_of_heat_capacity_that_carries_half_the_heat": 2.3}, "frequency_below_which_heat_is_carried_cm-1": {"50%": 48, "90%": 92}, "percent_of_heat_by_frequency_cm-1": {"0 to 20": 11, "20 to 40": 30, "40 to 60": 21, "60 to 80": 19, "80 to 100": 13, "100 to 120": 3, "over 120": 4}, "percent_of_heat_by_branch": {"1": 30, "2": 24, "3": 25, "4": 12, "5": 7, "6": 1, "7 to 12": 1}, "modes_that_carry_the_most_heat": [{"branch": 3, "at": "q = (1/17, 0, 0)", "equivalent_wavevectors": 4, "frequency_cm-1": 21, "speed_km_per_s": 4.3, "lifetime_ps": 340, "percent_of_heat": 2.5}, {"branch": 3, "at": "q = (1/17, 0, 1/13)", "equivalent_wavevectors": 8, "frequency_cm-1": 29, "speed_km_per_s": 4.5, "lifetime_ps": 180, "percent_of_heat": 2.4}, {"branch": 1, "at": "q = (1/17, 0, 0)", "equivalent_wavevectors": 4, "frequency_cm-1": 9, "speed_km_per_s": 1.9, "lifetime_ps": 1100, "percent_of_heat": 1.6}, {"branch": 1, "at": "q = (1/17, 0, 1/13)", "equivalent_wavevectors": 8, "frequency_cm-1": 14, "speed_km_per_s": 2.1, "lifetime_ps": 540, "percent_of_heat": 1.6}, {"branch": 3, "at": "q = (1/17, 1/17, 1/13)", "equivalent_wavevectors": 8, "frequency_cm-1": 34, "speed_km_per_s": 4.1, "lifetime_ps": 150, "percent_of_heat": 1.5}, {"branch": 2, "at": "q = (1/17, 0, 1/13)", "equivalent_wavevectors": 8, "frequency_cm-1": 15, "speed_km_per_s": 2.3, "lifetime_ps": 410, "percent_of_heat": 1.4}, {"branch": 1, "at": "q = (1/17, 1/17, 1/13)", "equivalent_wavevectors": 8, "frequency_cm-1": 16, "speed_km_per_s": 2.2, "lifetime_ps": 440, "percent_of_heat": 1.3}, {"branch": 1, "at": "q = (2/17, 1/17, 1/13)", "equivalent_wavevectors": 16, "frequency_cm-1": 26, "speed_km_per_s": 2.5, "lifetime_ps": 220, "percent_of_heat": 1.3}], "heat_capacity_weighted_anharmonic_linewidth_percent_of_frequency": 0.5, "cubic_forces_at_classical_thermal_displacements_percent_of_harmonic": 18, "four_phonon_percent_of_heat_carrying_phonons_scattering": 12, "tunnelling_percent_of_conductivity": 0}, "structure": {"cell": {"a": 4.132, "c": 5.899}, "sites": [["Zn", "1a", 0, 0, 0], ["Be", "1c", 0.5, 0.5, 0.5], ["Te", "2g", 0, 0.5, 0.2703]], "relaxed_in": "r²SCAN+rVV10", "starting_structure": "a calculated one, made by putting other elements into a structure from the Materials Project or the Crystallography Open Database and relaxing it with the learned potential PET-OMat"}, "ground_state": {"method": "r²SCAN+rVV10", "program": "dft", "energy_above_hull_meV_per_atom": 18, "magnetic_order": "none"}, "notes_on_the_results": {"notes": ["The conductivity would be 16% higher without four-phonon scattering, and 3% lower in the relaxation-time approximation.", "Our own correction for the longest sound waves, which phono3py's mesh samples poorly, gives 7% of the conductivity.", "By the fitted force constants, the lowest optical mode at Γ is 76 cm⁻¹, moving the atoms mostly perpendicular to c, with 75% of its kinetic energy on Te and 22% on Zn; and the lowest mode of the waves that double the cell, at R, is 49 cm⁻¹, moving the atoms mostly perpendicular to c, with 60% of its kinetic energy on Te and 40% on Zn. A mode can be low because its atoms are heavy, so these shares needn't show which atom is held most loosely.", "A separate calculation of its harmonic spectrum, by frozen waves, found no imaginary mode at its own wavevectors."]}, "run_times": {"this_property": ["Drawing of randomly displaced supercells: 1 s on 4 vCPUs (AMD EPYC).", "r²SCAN+rVV10 single point, 114 runs: from 6 s (16 atoms, 2×2×2 k-mesh) to 51 s (24 atoms, 12 k-points) on 4 vCPUs, summing to 42 min.", "r²SCAN+rVV10 single point, 16 runs: from 6 s (32 atoms, 8 k-points) to 19 s (28 atoms, 16 k-points) on 16 vCPUs, summing to 2.8 min.", "r²SCAN+rVV10 single point, 2 runs (32 atoms, 3×3×3 k-mesh): 3 to 4 s each on one H100 GPU.", "r²SCAN DFPT permittivity and Born charges with their ground state (4 atoms, 150 k-points, further k-points of its own for the field's response): 14 s on 4 vCPUs (AMD EPYC 9R45).", "phono3py and FourPhonon, phonon Boltzmann transport with three-phonon scattering and randomly sampled four-phonon processes, after a fit of force constants to given forces (4 atoms, 3,757 three-phonon q-points): 2.5 min on 16 vCPUs (AMD EPYC).", "Together these used 4.3 vCPU-hours and 7 s of an H100."]}}